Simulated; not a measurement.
{"fragment": "Ru(CO)5", "formula": "RuC5O5", "covered_by": "Al*, 24 in the cell, or 14.9 a nm²", "face": "RuAl(100)", "about": "Part of a network of reactions for the thermal atomic layer deposition of RuAl on itself. The slab was cut from the crystal at rev-vdW-DF2's lattice (a = 2.993 Å), and is 8.8 Å thick, with its lowest 57% of atoms held and Al outermost. In rev-vdW-DF2 it had the lowest surface energy of 8 endings of 5 low-index faces that aren't polar, each in its smallest cell, at chemical potentials midway between those of the film's equilibria with its two neighbouring solids. In rev-vdW-DF2's tests of this slab with Cl, CO and an adatom, a finer k-mesh than the energies' moved an energy of adsorption by up to 0.02 eV (0.9%), a wider cell (where the site was the same) by 0.02 eV (0.9%), and more held layers by 0.02 eV (1.2%), where the percentages are of those energies' mean size.", "method": "Plane-wave PAW DFT in our DFT code. rev-vdW-DF2 made the structures and vibrations, from starts that learned potentials proposed, and r²SCAN+rVV10, optB88-vdW and RPBE are single points on those structures. optB88-vdW is close kin to rev-vdW-DF2, so their agreement shows little. RPBE has no dispersion, so it binds large fragments too weakly, to the slab and to each other. A star marks what is adsorbed. Energies are electronic, with no zero-point energy unless they say so. PET-MAD ran with D3 dispersion. The slab is Al72Ru54, with its lowest 72 atoms held, in a cell of 1.61 nm² by 27.5 Å, with a dipole correction. Its k-mesh is 2×2 shifted for structures and 3×3 for energies, which are extrapolated from a Gaussian smearing of 0.2 eV. Each energy had a search for lower electronic states. rev-vdW-DF2's also tested for a magnet, and the other methods have spin only where it found one. In a bond or a structure the slab's atoms are marked (s) and the layer's (l), and z is from the slab's highest atom under the layer alone. Atoms count as bonded within 1.22 times the sum of their covalent radii plus 0.1 Å, and hollows of different stacking aren't told apart. Wavenumbers are with the slab held still, so by the reduced mass the stretch of a bond to one of its atoms is too low, by up to about half where that atom is much the lighter. The layer is held still too, so the stretch of a heavy atom's bond to one of its light atoms can be several times too low. The layer serves as the surface. Its atoms stay near their places in the lowest arrangement found in which all touch the slab, and none of the slab's moves by over about 1.8 Å. Each energy is taken against that layer alone. Whatever the equation names is added to the whole layer. Whether such a layer would form, or last at a process's temperature, isn't tested here.", "the_layer_alone_in_rev-vdW-DF2": {"copies_by_their_bonds": {"Al to 4 Al and 1 Ru": 12, "Al to 4 Al": 6, "no bond to the slab": 6}, "contacts_of_bonding_length_between_copies": {"Al–Al": 60}}, "known_errors": ["Against 9 binding energies of H, O and small molecules on Ru, Rh and Ir, derived from measurements, the mean absolute error was 0.33 eV (29% of the mean size) in rev-vdW-DF2, 0.49 (43%) in r²SCAN+rVV10, 0.33 (29%) in optB88-vdW and 0.29 (25%) in RPBE. In rev-vdW-DF2, all of them were too strong. RPBE's error is mostly that of NH₃ and two alkanes, which it binds too weakly or not at all. In rev-vdW-DF2, 7 differences between them of over 0.2 eV (0.61 on average) were 25% off, and 100% had the right sign. So rev-vdW-DF2 missed our pass mark (0.2 eV and 25%, with differences under 50% off and 85% right in sign). Trends between faces are barely tested. No measured case had a halogen, a precursor or a large ligand, or was on Mo or a compound.", "In all 26 whole reactions that were checked against tabulated enthalpies (of metal halides, carbonyls and RuO₄), all four methods put the way from the gaseous precursor to the film too far uphill, by a mean 1.6 to 1.9 eV a molecule (47% to 57% of the mean size). Their spread doesn't show this error, and how it's shared among the steps is unknown.", "That check is of clean faces. Among spectators only two values were checked, water's binding among O on Ru and CO's barrier to burning among O on Rh (with 0.44 of a layer, against the measured 0.5), and the mean absolute error was 0.18 eV (20% of the mean size) in rev-vdW-DF2, 0.33 (37%) in r²SCAN+rVV10, 0.18 (21%) in optB88-vdW and 0.27 (30%) in RPBE. These are too few for a pass.", "A lower arrangement may exist. A fragment that is no step's reactant has seldom had such a start.", "Of 161 random states and tops on covered faces, a search twice as long from another seed found one lower by over 0.1 eV for 29 (18%), by 1.12 eV at most, and only a higher one for 25. It found one for 1 of the 2 that had none.", "In 14 random cases with no spin in the narrower cells, VASP's r²SCAN+rVV10 gave the saddles' heights over their two ends within 0.008 eV of this program's on average (1.0% of their mean size), and 0.04 eV at worst."], "search": "The learned potential PET-MAD relaxed 112 starts, and then 96 changes to the lowest. The starts brought the free molecule down onto the layer, and as that could bond its centre to the surface, 72 more were docked. Another learned potential relaxed the lowest again, with more starts. DFT relaxed 4 of the proposed structures.", "reaction": "Ru(CO)5(g) → Ru(CO)5*", "its_energy_eV": {"covered": {"rev-vdW-DF2": -2.4, "r²SCAN+rVV10": -2.79, "optB88-vdW": -2.6, "RPBE": 0.05, "range": "2.84 eV, 145% of their mean size (0.39 eV without RPBE)", "signs": "differ, but only by RPBE's"}, "clean": {"rev-vdW-DF2": -2.18, "r²SCAN+rVV10": -2.3, "optB88-vdW": -2.15, "RPBE": -0.41}}, "rise_from_the_clean_face_eV": {"rev-vdW-DF2": -0.22, "r²SCAN+rVV10": -0.49, "optB88-vdW": -0.44, "RPBE": 0.45, "range": "0.94 eV, 235% of their mean size (0.27 eV without RPBE)", "signs": "differ, but only by RPBE's"}, "in_rev-vdW-DF2": {"bonded": "Ru to 4 Al; C to 5 Al (×2); O to 2 Al (×2); C to 1 Al", "bonded_on_the_clean_face": "Ru to 2 Al; C to 4 Al and 1 Ru (×2); O to 2 Al (×2)", "bonds_to_the_slab_Å": {"Ru1–Al(l)": [2.51, 2.78, 2.85, 2.85], "C2–Al(l)": [2.04, 2.14, 2.45, 2.48], "C2–Al(s)": [2.16], "O3–Al(l)": [1.83, 1.88], "C4–Al(l)": [2.04], "C10–Al(l)": [2.04, 2.14, 2.45, 2.48], "C10–Al(s)": [2.16], "O11–Al(l)": [1.83, 1.88]}, "own_bonds_Å": {"Ru1–C2": 2.3, "C2–O3": 1.5, "Ru1–C4": 2.25, "C4–O5": 1.18, "Ru1–C6": 1.91, "C6–O7": 1.16, "Ru1–C8": 1.91, "C8–O9": 1.16, "Ru1–C10": 2.3, "C10–O11": 1.5}, "bader_charge_e": -6.61, "bader_charges_e": {"Ru1": 0.11, "C2": -1.43, "O3": -1.41, "C4": 0.5, "O5": -1.08, "C6": 0.87, "O7": -1.11, "C8": 0.87, "O9": -1.11, "C10": -1.42, "O11": -1.41}, "work_function_eV": {"the_layer_alone": 4.27, "with_it": 4.66}, "structure_Å": "Ru1 0.00 0.00 3.83; C2 0.38 1.46 2.09; O3 1.40 2.48 2.52; C4 -1.55 1.55 4.33; O5 -1.91 1.89 5.39; C6 1.13 0.81 5.14; O7 1.72 1.38 5.95; C8 -0.80 -1.13 5.15; O9 -1.38 -1.72 5.96; C10 -1.46 -0.38 2.09; O11 -2.48 -1.40 2.52; Al(l) -1.64 1.64 2.29; Al(l) 2.71 -0.61 3.21; Al(l) 0.58 -0.58 1.46; Al(l) 0.61 -2.71 3.21; Al(s) 0.47 1.53 -0.07; Al(l) 2.78 1.60 1.61; Al(l) 0.61 3.88 1.64; Al(s) -1.53 -0.47 -0.07; Al(l) -1.60 -2.78 1.61; Al(l) -3.89 -0.61 1.64"}, "doubts": ["Some of these results are doubtful; see the notes after them."], "notes_on_the_results": {"doubts": ["In rev-vdW-DF2 1 of 4 starts of Ru(CO)5* didn't stay as they were. The lowest of those became Ru(CO)3* + 2 CO*, 1.17 eV below the given state, which may be short-lived.", "The layer itself may not last. In rev-vdW-DF2 a structure of it in which a copy rose out of contact with the slab lay 0.27 eV lower, and was set aside."]}, "run_times": ["a search for a fragment's layers with the learned potential PET-MAD (162 atoms): 1,801 s on 16 vCPUs (AMD EPYC).", "anneals by molecular dynamics, and relaxations with a learned potential, and not DFT (150 atoms): 136 s on one shared H100.", "relaxations with a learned potential, and not DFT, 2 runs (150 to 161 atoms): 1 to 57 s each on one shared H100.", "rev-vdW-DF2 relaxation of a slab in our DFT code, 9 runs (150 to 161 atoms): 68 to 1,288 s each on 16 vCPUs (AMD EPYC, Intel Xeon).", "rev-vdW-DF2 single point on a slab in our DFT code, with a search for lower electronic states, 5 runs (150 to 161 atoms): 108 to 848 s each on 16 vCPUs (AMD EPYC, Intel Xeon).", "a search for a fragment's poses with the learned potential PET-MAD (161 atoms): 3,345 s on 16 vCPUs (Intel Xeon).", "r²SCAN+rVV10 single point on a slab in our DFT code, with a search for lower electronic states, 2 runs (150 to 161 atoms): 335 to 748 s each on 16 vCPUs (AMD EPYC, Intel Xeon).", "optB88-vdW single point on a slab in our DFT code, with a search for lower electronic states, 2 runs (150 to 161 atoms): 91 to 121 s each on 16 vCPUs (AMD EPYC).", "RPBE single point on a slab in our DFT code, with a search for lower electronic states, 2 runs (150 to 161 atoms): 72 to 326 s each on 16 vCPUs (AMD EPYC, Intel Xeon).", "rev-vdW-DF2 force constants of an adsorbate by finite differences in our DFT code, 2 runs (161 atoms): 1,110 to 1,123 s each on 16 vCPUs (AMD EPYC)."]}